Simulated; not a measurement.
{"formula": "AlTe2", "space_group": "C2/m", "property": "Bader charges", "method": {"name": "r²SCAN+rVV10, with Bader's analysis of the density", "program": "our DFT code", "known_error": "In our tests on over 100 crystals, our DFT code's and VASP's mean charges of an element differed by 0.01 e in the median, and by about 0.3 e at most, in perchlorates, where our DFT code's match a calculation with all the electrons."}, "notes": ["Sites are numbered by element in the order of the structure's list, and are given only where an element's atoms differ by 0.05 e or more.", "A Bader charge is not an oxidation state: in a salt it's usually smaller, and in an alloy it also counts how the atoms share the space.", "Our own script averages the atoms' charges, and gives any maximum of the density on a bond between two like atoms of a non-metal or metalloid to those atoms.", "The values leave out spin–orbit coupling."], "caution": "The crystal's structure or ground state is in some doubt; see the notes after the results.", "values": {"mean_charges_e": {"Al": 1.92, "Te": -0.96}, "charges_of_unlike_sites_e": {"Te1": -1.26, "Te2": -0.66}, "mean_basin_volumes_Å3": {"Al": 8.7, "Te": 41.4}}, "structure": {"cell": {"a": 12.864, "b": 3.939, "c": 8.953, "beta": 126.19}, "sites": [["Al", "4i", 0.1095, 0, 0.3616], ["Te", "4i", 0.3205, 0, 0.3749], ["Te", "4i", 0.5492, 0, 0.8961]], "relaxed_in": "r²SCAN+rVV10", "starting_structure": "a calculated one from the Alexandria database"}, "ground_state": {"method": "r²SCAN+rVV10", "program": "our DFT code", "energy_above_hull_meV_per_atom": 99, "magnetic_order": "none"}, "notes_on_the_results": {"notes": ["The remaining notes are on the crystal's structure and ground state.", "The crystal's relaxation moved far from the starting structure.", "In r²SCAN+rVV10, a gap as narrow as this crystal's is often half the real one, or less."]}, "run_times": {"this_property": ["Our DFT code, r²SCAN+rVV10 single point with Bader charges (6 atoms, 240 k-points): 22 s on 4 vCPUs (AMD EPYC)."]}}